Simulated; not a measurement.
{"formula": "Na2CaPd2O6", "space_group": "C2/m", "property": "orbital make-up of the electronic states", "method": {"name": "r²SCAN, with Löwdin's projections of the states", "program": "our DFT code", "known_error": "In our tests on 61 crystals, our DFT code and VASP agreed within 0.05 eV on a centre and 1 point on a share nine times in ten, but another choice of orbitals often changes a share by 10 to 60% of itself, and typically moves a centre by 0.1 eV, or by 0.3 for an early metal's d and 0.7 for a metal's p."}, "notes": ["Our DFT code projects the states on free atoms' orbitals, made orthogonal by Löwdin's method, and our own script averages over energy, so counts and shares are approximate.", "A shell's centre is the mean energy of the middle 80% of its filled states, over all its element's atoms, and its marks are the means around their 10% and 90% points. Its count includes its share of the bonds, so a formally empty shell has one too.", "What a shell has below the lowest energy that is counted, as in the 2s bands of N, O and F, is left out, so its count can be short.", "Energies are from the valence-band top, and states are counted down to −12 eV. A shell may have gaps between its marks, so its centre is a mean and needn't be a level. Weight in a distant band can pull a mark far out, and the centre too.", "The shares of the highest filled and the lowest empty state are means over any states that are degenerate with them. Those within 0.3 eV can differ, since a flatter band nearby can outweigh that state.", "The rest of the states lies in shells that aren't named, such as most elements' outer s, or in no orbital, as between the atoms. Most metals' empty p shells aren't projected on, so their neighbours' counts and shares take in part of that weight.", "The empty d shell of Ca is projected on for the shares, and not for the counts.", "The d shell of Ca is wide enough to take in part of the neighbours' states, so its weight in the filled states can be too high.", "The remaining notes are on the crystal's structure and ground state.", "In our tests on compounds of Rh, Ir, Pd, Pt or Au with oxygen or a halogen, the gap in r²SCAN was typically 30 to 50% narrower than HSE06's, which may itself be too wide."], "structure": {"cell": {"a": 5.306, "b": 9.489, "c": 5.808, "beta": 108.82}, "sites": [["Na", "4g", 0, 0.1638, 0], ["Ca", "2c", 0, 0, 0.5], ["Pd", "4h", 0, 0.3353, 0.5], ["O", "4i", 0.2933, 0, 0.2944], ["O", "8j", 0.2467, 0.1862, 0.7003]], "relaxed_in": "r²SCAN", "starting_structure": "a calculated one from the Alexandria database"}, "values": {"filled_shells": {"Pd 4d": {"electrons_per_atom": 7.9, "centre_eV": -3.84, "lower_mark_eV": -5.8, "upper_mark_eV": -0.8}, "O 2p": {"electrons_per_atom": 5.0, "centre_eV": -2.76, "lower_mark_eV": -5.5, "upper_mark_eV": -0.7}}, "shares_within_0.3_eV_of_the_valence_band_top_percent": {"O 2p": 69, "Pd 4d": 28, "the rest": 3}, "shares_within_0.3_eV_of_the_conduction_band_bottom_percent": {"O 2p": 47, "Pd 4d": 44, "Ca 3d": 1, "the rest": 9}, "shares_of_the_highest_filled_state_percent": {"O 2p": 70, "Pd 4d": 28, "the rest": 2}, "shares_of_the_lowest_empty_state_percent": {"Pd 4d": 45, "O 2p": 43, "Ca 3d": 1, "the rest": 12}}, "ground_state": {"method": "r²SCAN", "program": "our DFT code", "energy_above_hull_meV_per_atom": 44, "magnetic_order": "none"}, "run_times": {"this_property": ["Our DFT code, r²SCAN single point with density of states, 2 runs (11 atoms, 180 k-points, 1,690-point k-mesh for the density of states): 21 to 31 s each on 16 vCPUs (Intel Xeon).", "Of these, the runs added for the analysis of the shells (methods run: r²SCAN) used 8.3 vCPU-minutes.", "Of these, the runs added for the analysis of the band edges (methods run: r²SCAN) used 5.6 vCPU-minutes.", "A calculation may also rest on runs that weren't added for it."]}}